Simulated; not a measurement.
{"formula": "Au5Zn3", "space_group": "P4/mmm", "property": "Bader charges", "method": {"name": "r²SCAN, with Bader's analysis of the density", "program": "our DFT code", "known_error": "In our tests on over 100 crystals, our DFT code's and VASP's mean charges of an element differed by 0.01 e in the median, and by about 0.3 e at most, in perchlorates, where our DFT code's match a calculation with all the electrons."}, "notes": ["Sites are numbered by element in the order of the structure's list, and are given only where an element's atoms differ by 0.05 e or more.", "A Bader charge is not an oxidation state: in a salt it's usually smaller, and in an alloy it also counts how the atoms share the space.", "Our own script averages the atoms' charges, and gives any maximum of the density on a bond between two like atoms of a non-metal or metalloid to those atoms.", "Electrons between the atoms, as in an electride, count as an atom's unless the density has a maximum there.", "The values leave out spin–orbit coupling."], "values": {"mean_charges_e": {"Au": -0.4, "Zn": 0.67}, "charges_of_unlike_sites_e": {"Au1": -0.58, "Au2": -0.37, "Au3": -0.35}, "mean_basin_volumes_Å3": {"Au": 19.2, "Zn": 11.0}}, "structure": {"cell": {"a": 3.234, "c": 12.318}, "sites": [["Au", "1a", 0, 0, 0], ["Au", "2g", 0, 0, 0.2363], ["Au", "2h", 0.5, 0.5, 0.383], ["Zn", "1b", 0, 0, 0.5], ["Zn", "2h", 0.5, 0.5, 0.1241]], "relaxed_in": "r²SCAN", "starting_structure": "a calculated one from the Open Quantum Materials Database"}, "ground_state": {"method": "r²SCAN", "program": "our DFT code", "energy_above_hull_meV_per_atom": 8, "magnetic_order": "none"}, "notes_on_the_results": {"notes": ["The remaining notes are on the crystal's structure and ground state.", "The crystal lies 8 meV per atom above another structure of this formula, one from the Materials Project in space group Ibam."]}, "run_times": {"this_property": ["Our DFT code, r²SCAN single point with Bader charges (8 atoms, 676 k-points): 26 s on 4 vCPUs (AMD EPYC)."]}}